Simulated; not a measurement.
{"formula": "La4As2PS", "space_group": "P2/m", "property": "optical response and colour of a metal", "method": {"name": "r²SCAN+rVV10", "program": "dft", "known_error": "In our tests on 21 metals, its reflectance near 633 nm missed the measured one by 4 percentage points in the median, but by 19 to 28 in copper, TiN and AuAl₂, and in an earlier test by 38 in VN."}, "notes": ["The spectrum is that of independent particles, without local fields or spin–orbit coupling. The free electrons' damping isn't calculated, but taken as 0.1 eV. The transitions between bands are smeared by 0.1 eV, and their lifetimes, which would smooth peaks and dips, are left out.", "A reflectance is a flat surface's at normal incidence, and the colour is that of its mirror reflection in daylight. They and ε are means over polarisations. The film is free-standing and has that mean ε, and the sunlight is AM1.5G. The sphere is far smaller than the wavelength, and a value for a range is a mean over photon energy.", "r²SCAN+rVV10 misplaces the f levels of La, so the transitions from or to them are unreliable.", "The lowest plasmon is taken as the first energy at which ε₁ rises through zero with an ε₂ under 2, or under 5 if that zero is sharp. The strongest peak of energy loss can lie far higher."], "values": {"unscreened_plasma_energy_of_free_electrons_eV": 3.36, "polarisation_of_plasmon_and_onset": "none, as they are those of the mean ε", "lowest_plasmon_eV": 1.06, "interband_onset_eV": null, "width_of_clear_window_above_plasmon_eV": 0.37, "reflectance_percent": {"450 nm": 29, "550 nm": 30, "633 nm": 31, "650 nm": 30}, "permittivity_at_633_nm": {"ε1": 9.2, "ε2": 5.9}, "interband_ε2": {"0.5 eV": 1.1, "0.75 eV": 0.35, "1 eV": 0.23, "1.25 eV": 0.36, "1.5 eV": 1.5, "2 eV": 6.1, "3 eV": 6.8, "5 eV": 7.5}, "colour_CIELAB": {"L*": 62, "a*": 1, "b*": 1, "C*": 1}, "sunlight_absorbed_by_an_opaque_piece_percent": 67, "daylight_through_a_10_nm_film_percent": 50, "width_of_hyperbolic_range_eV": 0.0, "absorption_of_a_small_sphere_in_water_um2_per_um3": {"400 to 700 nm": 9.9, "700 to 1350 nm": 8.1}, "mean_interband_ε2_from_800_to_2500_nm": 0.55}, "structure": {"cell": {"a": 7.421, "b": 4.295, "c": 7.433, "beta": 109.5}, "sites": [["La", "2m", 0.2541, 0, 0.7534], ["La", "2n", 0.252, 0.5, 0.2478], ["As", "1a", 0, 0, 0], ["As", "1f", 0, 0.5, 0.5], ["P", "1e", 0.5, 0.5, 0], ["S", "1g", 0.5, 0, 0.5]], "relaxed_in": "r²SCAN+rVV10", "starting_structure": "a calculated one from the Alexandria database"}, "ground_state": {"method": "r²SCAN+rVV10", "program": "dft", "energy_above_hull_meV_per_atom": 7, "magnetic_order": "none"}, "notes_on_the_results": {"notes": ["With the transitions between bands, the lowest plasmon lies at 1.06 eV, where the mean ε₁ rises through zero and ε₂, with the free electrons' part, is 1.2.", "Up to 8 eV, the mean ε₂ of the transitions between bands has local peaks of 9.8 at 4.2 eV and 9.1 at 6.5 eV. It is already over 1 at 0.3 eV, the lowest energy that is looked at, so no onset is given. But it falls under 1 higher up. Counting only energies below 5 eV, it stays there longest from 0.52 eV, and that stretch ends at 1.42 eV. It stays under 1 from the plasmon up to 1.42 eV, which is a clear window of 0.37 eV.", "Between 0.5 and 5 eV, a small sphere of it in water absorbs with its most prominent peak at 0.93 eV, where its cross-section for each volume is 60 μm² per μm³ and ε is −3.3 + 1.6i for the polarisation that absorbs most. The sphere's plasmon needs ε₁ near −3.5 and a small ε₂.", "From 6.47 eV to 6.64 eV, ε₁ is negative for one polarisation and positive for another. But to count as hyperbolic it has to be larger in size than ε₂ in both, and no such range is 0.05 eV wide. Within that stretch it comes nearest at 6.53 eV, where ε is −0.53 + 8.7i at 21° from c and 0.52 + 8.6i at 40° from a."]}, "run_times": {"this_property": ["r²SCAN+rVV10 single point with independent-particle optics (8 atoms, 250 k-points, 110 empty bands, k·p interpolation between the k-points): 13 min on 16 vCPUs (AMD EPYC)."]}}